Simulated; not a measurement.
{"formula": "ErMg2", "space_group": "P6_3/mmc", "property": "Bader charges", "method": {"name": "r²SCAN, with Bader's analysis of the density", "program": "our DFT code", "known_error": "In our tests on ten compounds of lanthanides with 4f in the core, our DFT code's charge on the lanthanide was 0.03 to 0.08 e higher than VASP's, and no other element's differed by more."}, "notes": ["A Bader charge is not an oxidation state: in a salt it's usually smaller, and in an alloy it also counts how the atoms share the space.", "Our own script averages the atoms' charges, and gives any maximum of the density on a bond between two like atoms of a non-metal or metalloid to those atoms.", "Electrons between the atoms, as in an electride, count as an atom's unless the density has a maximum there.", "The remaining notes are on the crystal's structure and ground state.", "Er is calculated as trivalent, with its 4f electrons held in the core, so their moment and levels are left out. Its PAW file is pslibrary's, regenerated with an added f projector that was set by agreement with VASP."], "caution": "Some of these results are doubtful; see the notes after them.", "values": {"mean_charges_e": {"Er": 0.87, "Mg": null}, "mean_basin_volumes_Å3": {"Er": 25.8, "Mg": 19.7}, "electrons_outside_the_atoms_per_formula_unit": null}, "structure": {"cell": {"a": 5.997, "c": 9.763}, "sites": [["Er", "4f", "1/3", "2/3", 0.0638], ["Mg", "2a", 0, 0, 0], ["Mg", "6h", 0.829, 0.658, 0.25]], "relaxed_in": "r²SCAN", "starting_structure": "a measured one from the Crystallography Open Database"}, "ground_state": {"method": "r²SCAN", "program": "our DFT code", "energy_above_hull_meV_per_atom": 0, "magnetic_order_without_4f_moments": "none"}, "notes_on_the_results": {"notes": ["The density has maxima away from the nuclei, whose 1.16 electrons per formula unit belong to no atom.", "Some are so faint that a small change of the density could remove them. Mg has +0.15 e with them and about −0.43 without, so its charge is not settled.", "The basins leave out 14% of the cell, where the density is under 0.001 electrons per bohr³ or belongs to no atom."]}, "run_times": {"this_property": ["Our DFT code, r²SCAN single point with Bader charges (12 atoms, 405 k-points): 89 s on 4 vCPUs (AMD EPYC)."]}}